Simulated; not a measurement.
{"formula": "CuFe2S3", "space_group": "Pnma", "property": "relaxed structure and ground state", "method": {"name": "PBE", "program": "dft", "in_general": "The crystal is relaxed with density functional theory in a plane-wave PAW code, using PBE, a GGA functional, with spin. DFT starts from a learned potential's guess (PET-MAD or PET-OMat) where that lies near the starting structure, and from the starting structure too where the guess goes far. A few collinear magnetic orders are tried wherever a moment survives, and the relaxation keeps the starting symmetry unless such an order lowers it. All this is at 0 K, for perfectly ordered crystals, without zero-point energy, spin–orbit coupling, a Hubbard U or long-range dispersion forces."}, "caution": "Some of these results are doubtful; see the notes after them.", "structure": {"cell": {"a": 6.25, "b": 10.941, "c": 6.338}, "sites": [["Cu", "4c", 0.1211, 0.25, 0.0765], ["Fe", "8d", 0.1319, 0.0852, 0.5801], ["S", "4c", 0.2556, 0.25, 0.4119], ["S", "8d", 0.229, 0.5842, 0.4024]], "relaxed_in": "PBE", "starting_structure": "a measured one from the Crystallography Open Database", "before_relaxation": {"space_group": "Pnma", "cell": {"a": 6.22, "b": 11.1, "c": 6.46}, "sites": [["Cu", "4c", 0.1227, 0.25, 0.0836], ["Fe", "8d", 0.1366, 0.0871, 0.5852], ["S", "4c", 0.2577, 0.25, 0.4143], ["S", "8d", 0.233, 0.5846, 0.4116]]}}, "values": {"volume_Å3_per_atom": 18.06, "density_g_per_cm3": 4.16, "formation_energy_eV_per_atom": -0.392, "band_gap_eV": 0.23, "least_direct_gap_eV": 0.28, "magnetic_order": "antiferromagnetic", "net_spin_moment_μB_per_formula_unit": 0.0, "largest_atomic_spin_moment_μB": 2.72}, "measured": ["Measured at an unlisted temperature: a = 6.220 Å, b = 11.100 Å and c = 6.460 Å (McCammon et al., American Mineralogist 77, 937, 1992; COD 9001495). The relaxed volume is 2.8% smaller. In the measured cell, the relaxed fractional coordinates put every atom within 0.07 Å of its measured place. One Fe atom's nearest Fe in the measured crystal lies at 2.80 Å, and in the relaxed one those two lie 2.69 Å apart. Either the calculation or the measurement may be at fault, since published coordinates are often much less sure than the cell."], "notes_on_the_results": {"notes": ["Relaxed CuFe₂S₃: space group Pnma, 24 atoms in the primitive cell, 18.06 Å³ per atom, 4.16 g/cm³", "Neighbours: Cu has 4 S (2 at 2.29 and 2 at 2.32 Å) [CuS₄ tetrahedron, angles 103 to 115°]. Fe has 4 S at 2.22 to 2.26 Å and 1 Fe at 2.69 Å [FeS₄ tetrahedron]. S1 has 2 Fe at 2.23 Å and 2 Cu at 2.29 Å. S2 has 3 Fe (1 at 2.22, 1 at 2.25 and 1 at 2.26 Å) and 1 Cu at 2.32 Å. The shortest Cu–Fe distance is 3.63 Å and Cu–Cu 3.82 Å.", "Formation energy: −0.392 eV per atom, from fcc Cu (space group Fm-3m), ferromagnetic bcc Fe (space group Im-3m) and orthorhombic S₈ (space group Fddd).", "Magnetism: antiferromagnetic, with no net moment. Spins are parallel out to 2.69 Å, and opposed in all of the Fe–Fe pairs at 3.61 Å and in all at 3.80 Å. The moments within atomic spheres, whose radii are about 0.4 of each atom's shortest bond and so grow with it, are Fe ±2.72 μB.", "This is the lowest state found from 50 collinear starts. On one structure close to the final one, rougher runs with fewer k-points give the states these energies in meV per Fe, by the share of Fe–Fe pairs that are opposed: this order (none at 2.69 Å, all at 3.61 Å and all at 3.80 Å), −423; half at 2.69 Å, all at 3.61 Å and all at 3.80 Å, −344; none at 2.69 Å, none at 3.61 Å and all at 3.80 Å, −315; all at 2.69 Å, all at 3.61 Å and half at 3.80 Å, −290; parallel (2.1 μB on Fe), 0. With each relaxed and with the full k-points, this state lies 230 meV per Fe below the state without moments. The list leaves out further states, from −212 up.", "This order's structure is far from that of the state with which it's compared, and no relaxation from it ended with parallel spins, so their difference isn't counted as a coupling.", "Band gap (PBE): 0.23 eV, indirect, from the zone-boundary point k = (0, 0.5, 0.5) to a point near k = (0.38, 0.08, 0.13). The least direct gap is 0.28 eV, at the zone-boundary point k = (0, 0.5, 0.5). Here k is in the reciprocal axes of the conventional cell."]}, "run_times": {"this_calculation": ["PBE single point, 12 runs (24 atoms): from 15 s (90 k-points, light settings) to 76 s (24 k-points, spin-polarised) on 4 vCPUs, summing to 9.4 min.", "PBE single point, 21 runs: from 10 s (24 atoms, 90 k-points, spin-polarised, light settings) to 64 s (48 atoms, 36 k-points, spin-polarised, light settings) on 16 vCPUs, summing to 9.6 min.", "PBE relaxation, 15 runs (24 atoms): from 22 s (90 k-points, spin-polarised, 2 steps) to 4.7 min (90 k-points, spin-polarised, 23 steps) on 16 vCPUs, summing to 23 min.", "PBE single point, 26 runs (spin-polarised, light settings): from 79 s (48 atoms, 48 k-points) to 15 min (24 atoms, 90 k-points) on 16 vCPUs, summing to 2.8 h.", "PBE single point with band energies, 3 runs (24 atoms, 90 k-points, spin-polarised): from 36 s (bands at 20 k-points) to 57 s (bands at 91 k-points) on 16 vCPUs, summing to 2.4 min.", "Together these used 54 vCPU-hours."]}}